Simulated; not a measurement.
{"formula": "Hf", "space_group": "P6_3/mmc", "property": "relaxed structure and ground state", "method": {"name": "RPBE", "program": "dft", "in_general": "The crystal is relaxed with density functional theory in a plane-wave PAW code, using RPBE, a GGA functional, with spin. DFT starts from a learned potential's guess (PET-MAD or PET-OMat) where that lies near the starting structure, and from the starting structure too where the guess goes far. A few collinear magnetic orders are tried wherever a moment survives, and the relaxation keeps the starting symmetry unless such an order lowers it. All this is at 0 K, for perfectly ordered crystals, without zero-point energy, spin–orbit coupling, a Hubbard U or long-range dispersion forces."}, "values": {"volume_Å3_per_atom": 23.14, "density_g_per_cm3": 12.81, "formation_energy_eV_per_atom": 0.0, "band_gap_eV": 0.0, "magnetic_order": "none"}, "structure": {"cell": {"a": 3.233, "c": 5.114}, "sites": [["Hf", "2c", "1/3", "2/3", 0.25]], "relaxed_in": "RPBE", "starting_structure": "a measured one from the Crystallography Open Database", "before_relaxation": {"space_group": "P6_3/mmc", "cell": {"a": 3.196, "c": 5.051}, "sites": [["Hf", "2c", "1/3", "2/3", 0.25]]}}, "measured": ["Measured at an unlisted temperature: a = 3.196 Å and c = 5.051 Å (Russell, Journal of Applied Physics 24, 232, 1953; COD 1539076). The relaxed volume is 3.6% larger."], "notes_on_the_results": {"notes": ["Relaxed Hf: space group P6_3/mmc, 2 atoms in the primitive cell, 23.14 Å³ per atom, 12.81 g/cm³", "Neighbours: Hf has 12 Hf (6 at 3.17 and 6 at 3.23 Å) [anticuboctahedron].", "Formation energy: 0.000 eV per atom, from hcp Hf (space group P6_3/mmc).", "Magnetism: no moments. No lower state came from starting with parallel spins.", "Band gap (RPBE): none, so it is a metal. The density of states at the Fermi level, averaged over about 0.1 eV, is 0.72 per eV per atom."]}, "run_times": {"this_calculation": ["RPBE single point, 3 runs (2 atoms): from 2 s (245 k-points, spin-polarised) to 6 s (1,352 k-points, spin-polarised, light settings) on 4 vCPUs (AMD EPYC), summing to 10 s.", "RPBE relaxation, 2 runs (2 atoms): 13 s (2,560 k-points, 5 steps) and 16 s (5,733 k-points, 4 steps) on 4 vCPUs (AMD EPYC).", "RPBE single point with band energies (2 atoms, 1,152 k-points, bands at 326 k-points): 7 s on 4 vCPUs (Intel Xeon).", "Together these used 3.1 vCPU-minutes."]}}